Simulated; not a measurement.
{"formula": "Ir4CuB3", "space_group": "Pmmm", "property": "orbital make-up of the electronic states", "method": {"name": "r²SCAN, with Löwdin's projections of the states", "program": "our DFT code", "known_error": "In our tests on 61 crystals, our DFT code and VASP agreed within 0.05 eV on a centre and 1 point on a share nine times in ten, but another choice of orbitals often changes a share by 10 to 60% of itself, and typically moves a centre by 0.1 eV, or by 0.3 for an early metal's d and 0.7 for a metal's p."}, "notes": ["Our DFT code projects the states on free atoms' orbitals, made orthogonal by Löwdin's method, and our own script averages over energy, so counts and shares are approximate.", "A shell's centre is the mean energy of the middle 80% of its filled states, over all its element's atoms, and its marks are the means around their 10% and 90% points. Its count includes its share of the bonds, so a formally empty shell has one too.", "Energies are from the Fermi level, and states are counted down to −12 eV, or −17 for B 2p. A shell may have gaps between its marks, so its centre is a mean and needn't be a level. Weight in a distant band can pull a mark far out, and the centre too.", "Densities of states are of both spins, and are converged to about 5%, except beside narrow peaks and in dips. Those at the Fermi level are averaged over about 0.1 eV, so beside a steep edge they take in its tail.", "The rest of the states lies in shells that aren't named, such as most elements' outer s, or in no orbital, as between the atoms. Most metals' empty p shells aren't projected on, so their neighbours' counts and shares take in part of that weight.", "These states are calculated without spin–orbit coupling, which would split Ir 5d."], "structure": {"cell": {"a": 2.793, "b": 2.825, "c": 22.863}, "sites": [["Ir", "2q", 0, 0, 0.3083], ["Ir", "2r", 0, 0.5, 0.4196], ["Ir", "2s", 0.5, 0, 0.1956], ["Ir", "2t", 0.5, 0.5, 0.0818], ["Cu", "1a", 0, 0, 0], ["Cu", "1d", 0.5, 0, 0.5], ["B", "2q", 0, 0, 0.119], ["B", "2r", 0, 0.5, 0.2398], ["B", "2s", 0.5, 0, 0.3797]], "relaxed_in": "r²SCAN", "starting_structure": "a calculated one, made by putting other elements into a structure from the Materials Project or the Crystallography Open Database and relaxing it with the learned potential PET-OMat"}, "values": {"filled_shells": {"Ir 5d": {"electrons_per_atom": 7.9, "centre_eV": -3.9, "lower_mark_eV": -7.5, "upper_mark_eV": -1.0}, "Cu 3d": {"electrons_per_atom": 9.7, "centre_eV": -2.55, "lower_mark_eV": -4.2, "upper_mark_eV": -1.2}, "B 2p": {"electrons_per_atom": 2.5, "centre_eV": -5.42, "lower_mark_eV": -8.8, "upper_mark_eV": -2.0}}, "states_at_the_fermi_level_per_eV_per_atom": 0.31, "mean_states_per_eV_per_atom_in_ranges_from_the_fermi_level": {"−1.5 to 0 eV": 0.68, "−0.3 to 0 eV": 0.34, "0 to 0.3 eV": 0.3, "0 to 1.5 eV": 0.28}, "shares_at_the_fermi_level_percent": {"Ir 5d": 71, "B 2p": 11, "Cu 3d": 8, "the rest": 10}, "states_at_the_fermi_level_per_eV_per_atom_of_its_element": {"Ir 5d": 0.45, "Cu 3d": 0.19, "B 2p": 0.09}}, "ground_state": {"method": "r²SCAN", "program": "our DFT code", "energy_above_hull_meV_per_atom": 8, "magnetic_order": "none"}, "notes_on_the_results": {"notes": ["Within 1.5 eV of the Fermi level the density of states, per eV and atom and averaged over about 0.1 eV, is highest (1.06) at −1.40 eV. Within 1.5 eV of the Fermi level it is lowest (0.23) at +1.00 eV."]}, "run_times": {"this_property": ["Our DFT code, r²SCAN single point with density of states (16 atoms, 507 k-points, 1,587-point k-mesh for the density of states): 56 s on 16 vCPUs (Intel Xeon)."]}}